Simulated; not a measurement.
{"formula": "GeO2", "space_group": "P4_2/mnm", "property": "point defect", "of": {"defect": "Ge vacancy"}, "method": {"name": "r²SCAN supercell at one k-point, searched from several starting structures in PBEsol, corrected for its size, and set against HSE06's band edges", "program": "VASP 6.6.1, with our DFT code for the band edges and the permittivity, our DFT code for the search for higher spins, and pydefect 0.10.1 for the correction", "known_error": "This sort of defect wasn't checked systematically, but donors' levels deeper than 0.1 eV were 0.4 eV from measured ones on average, and anion vacancies' 0.6 eV, and localised holes were up to 0.8 eV too deep; formation energies were 0.5 eV off for Schottky and Frenkel pairs, nearly all in halides, and a like calculation of neutral oxygen vacancies was 0.8 eV off."}, "notes": ["Charges from +2 to −4 were calculated, in a supercell of 96 atoms whose images lie 10.5 Å apart. There, at one mean-value k-point, away from Γ, VASP relaxed 57 defect structures with PBEsol, and then, with r²SCAN, the best at each charge that the defect held. A relaxation stops, often at its first step in the second functional, once it is predicted to gain under 4 meV more in the first or 8 meV in the second, and that gain is counted. One that runs out of steps may have up to 50 meV left. The size correction (after Kumagai and Oba) uses a static permittivity of 10.4 to 14.1 by axis.", "At a charge of −2 or above, the vacancy's holes can bond the anions around it in many ways. So further starting structures brought those anions together, or moved one towards the empty site. The most promising new structures, if any, were also relaxed in r²SCAN, and count where it finds them clearly lower. A still lower one isn't ruled out.", "O₂ is taken as no richer than at 1000 K and 1 bar, and all else is at 0 K.", "The remaining notes are on the crystal's structure and ground state.", "The gap in r²SCAN is typically 20 to 30% too narrow, by our tests."], "values": {"host_band_gap_eV": 3.73, "stable_charges": null, "transition_levels": [{"charges": "+2/+1", "above_valence_band_eV": null, "below_conduction_band_eV": null}, {"charges": "+1/0", "above_valence_band_eV": null, "below_conduction_band_eV": null}, {"charges": "0/-2", "above_valence_band_eV": null, "below_conduction_band_eV": null}, {"charges": "-2/-3", "above_valence_band_eV": null, "below_conduction_band_eV": null}, {"charges": "-3/-4", "above_valence_band_eV": 2.56, "below_conduction_band_eV": 1.17, "kind": "hole localised at the defect"}], "formation_energy_with_fermi_level_at_valence_band_top_eV": {"+2": null, "+1": null, "0": 8.74, "-2": null, "-3": 13.96, "-4": 16.52}, "formation_energy_with_fermi_level_in_mid_gap_eV": 8.36, "growth_for_these_energies": {"favours_the_defect": "most", "chemical_potentials_from_elements_at_0_K_eV": {"Ge": -3.25}, "in_equilibrium_with": ["O₂ gas at 1000 K and 1 bar"]}, "opposite_growth": {"chemical_potentials_from_elements_at_0_K_eV": {"Ge": 0.0}, "in_equilibrium_with": ["elemental Ge"], "adds_to_formation_energy_eV": 3.25}, "unpaired_electrons": {"+2": 2, "+1": 1, "0": 0, "-2": 2, "-3": 1, "-4": 0}}, "structure": {"cell": {"a": 4.411, "c": 2.87}, "sites": [["Ge", "2a", 0, 0, 0], ["O", "4f", 0.306, 0.306, 0]], "relaxed_in": "r²SCAN", "starting_structure": "a calculated one from the Materials Project"}, "ground_state": {"method": "r²SCAN", "program": "our DFT code", "energy_above_hull_meV_per_atom": 0, "magnetic_order": "none"}, "notes_on_the_results": {"notes": ["Aligned by the mean electrostatic potential, HSE06's valence-band top lies 0.93 eV below r²SCAN's, and its conduction-band bottom 0.32 eV above r²SCAN's, whose gap is 2.48 eV with the supercell's settings. Unless it is said below, a deep level stays put while those edges move, so its depth changes by that edge's shift.", "The level (−2/−3) isn't settled, since if the localised hole comes out too deep, it comes out too near the valence band. At the level (−3/−4) the hole is localised on a single O (one with 2 Ge neighbours). Its energy is taken from the orbital that it empties, in the distorted cell with that orbital filled, since r²SCAN would spread it out, and moves with the valence-band top from r²SCAN to HSE06.", "At a charge of −4, its 6 nearest O (at first 1.88 to 1.91 Å away) move about 0.1 Å outwards. At a charge of −2, with two unpaired electrons and 76% of the atoms' spin on six O, its 6 nearest O (at first 1.88 to 1.91 Å away) move about 0.05 Å outwards. At a charge of 0, one O atom nearby moves 1.7 Å, into the empty site, and then has 2 O at 1.41 to 1.54 Å. At a charge of +1, with one unpaired electron and 57% of the atoms' spin on two O, one O atom nearby moves 1.7 Å, into the empty site, and then has 2 O at 1.41 to 1.52 Å. At a charge of +2, with two unpaired electrons and 78% of the atoms' spin on six O, one O atom nearby moves 1.5 Å towards the site, and then has 2 O at 1.38 Å. At a charge of −3 the defect has the localised hole. 81% of its orbital is on one O. The O's 2 bonds to Ge, of 1.77 Å, lengthen by 0.12 Å.", "Where a closed shell's last filled and first empty orbitals lay close in energy and were at least partly localised, our DFT code relaxed it in r²SCAN both without spin and as a triplet. For the charge of +2, where they lay 0.19 eV apart, the triplet was then relaxed in VASP too, and there it lies 0.19 eV lower than the closed shell, and so takes its place. No state with opposed spins and no net moment was sought.", "The following capture's numbers are only for information, and aren't settled, since the energy of one of its two charges isn't. At a charge of −1 the defect can capture an electron from the conduction-band bottom, which frees 2.13 eV. The atoms then move, by 1.0 amu^½ Å in mass-weighted distance, and give 0.47 eV to phonons, so the emission peaks at 1.65 eV. Of that relaxation, 0.29 eV is the correction for the cell's size, mostly for the ions' polarisation beyond it. The motion and its forces are only those within the cell. By the forces that set off that motion, the phonons' mean energy is 66 meV. That makes the band 0.42 eV wide at half its height in the cold, and 0.45 eV at 300 K. The classical barrier to capture and the Huang–Rhys factor are too sensitive to the small forces that were left on the initial structure to be given. Any error in HSE06's gap passes into these energies. This capture is at the level (−1/−2), 1.61 eV above the valence-band top and 2.13 eV below the conduction-band bottom. That isn't among the levels above, since the state at a charge of −1 seems to miss being stable by 0.10 eV (which isn't settled) where it comes nearest. In that state, with three unpaired electrons and 74% of the atoms' spin on six O, its 6 nearest O (at first 1.88 to 1.91 Å away) move about 0.05 Å outwards. Stiff modes rule the phonons' mean energy, so a Huang–Rhys factor made from it would be a lower bound. In our tests in GaN, this method's emission peaks were 0.15 to 0.9 eV too low.", "This method gives each carrier all of its band edge's move from r²SCAN to HSE06, or none of it, though a carrier may really take a part. Carriers that several atoms near the defect share are given none, which may leave the calculated state too low at a charge of +2, +1, −1 and −2. So the energy at a charge of +2, +1, −1 or −2 turns on that, and isn't settled. That leaves the list of stable charges and the levels (+2/+1), (+1/0), (0/−2) and (−2/−3) unsettled.", "These numbers aren't settled, and are only for information. The charges that came out stable are +2, +1, 0, −2, −3 and −4. With the Fermi level at the valence-band top, the formation energy came out at 7.38 eV at a charge of +2, 7.62 eV at +1, 10.56 eV at −1 and 12.16 eV at −2. Counted from the valence-band top, the runs put the level (+2/+1) at 0.24 eV, the level (+1/0) at 1.13 eV, the level (0/−2) at 1.71 eV and the level (−2/−3) at 1.79 eV.", "The size correction reaches 3.5 eV, so the energy at a charge of −4 is less sure. Each charge's spin was chosen at a k-point that splits degenerate levels, and in PBEsol unless another came close there or a triplet was run as above, so a higher one may be the true one. Only the nearest neighbours are listed, so longer bonds may be left out. HSE06 often makes so wide a gap too narrow, by a few tenths of an eV or, in the widest, by over 2 eV, so levels may lie further from one edge or both than is given, and one just inside the true gap may be missed. The edges' error also passes into the formation energies of charged states, and of those with a shallow or localised carrier.", "The remaining notes are on the crystal's structure and ground state.", "The crystal's relaxation began in space group Pnnm with 6 atoms in the primitive cell, and ended within 0.03 Å of the higher symmetry of space group P4_2/mnm."]}, "run_times": {"this_property": ["Our DFT code, r²SCAN single point (6 atoms, 160 k-points): 4 s on 4 vCPUs (AMD EPYC).", "Our DFT code, HSE06 single point (6 atoms, 200 k-points): 8 s on 16 vCPUs (AMD EPYC).", "Our DFT code, r²SCAN single point with band energies (6 atoms, 490 k-points, bands at 4 k-points): 6 s on 4 vCPUs (AMD EPYC).", "Our DFT code, r²SCAN DFPT Γ-point phonons, permittivity and Born charges with their ground state (6 atoms, 250 k-points, further k-points of its own for the field's response): 23 s on 4 vCPUs (AMD EPYC).", "pydefect, finite-size charge corrections, 62 runs: 1 to 4 s each on 4 vCPUs (AMD EPYC), summing to 2.8 min.", "Our DFT code, r²SCAN relaxation of a supercell's atoms, to compare its spins, 2 runs (95 atoms, 1 k-point, 6 steps): 3.6 min and 5.0 min (spin-polarised) on 4 vCPUs (Intel Xeon).", "Its runs, timed or not, include those on the perfect crystal, and any on an element, but not those behind its hull of competing phases."]}}